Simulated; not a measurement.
{"formula": "Cu3VTeS3", "space_group": "R3m", "property": "spin–orbit splittings at the band edges", "method": {"name": "r²SCAN with spin–orbit coupling", "program": "dft", "known_error": "In our tests on 11 semiconductors with no atom heavier than tellurium, r²SCAN's split-off energies were typically 5% under the measured ones (in Carrier and Wei, arXiv:cond-mat/0403409), while its gaps are usually too narrow, and its spin splittings have had only one test against measurement (Sakano et al., arXiv:1205.3005)."}, "notes": ["The bands, and so the gap, were made self-consistent with spin–orbit coupling, with no atom moved.", "Coordinates of k are in the reciprocal axes of the conventional cell.", "The remaining notes are on the crystal's structure and ground state.", "r²SCAN puts Cu's and Ag's filled d levels too high, so such a compound's gap is typically 0.6 to 1.1 eV too narrow, and can close."], "values": {"r²SCAN_gap_without_the_coupling_eV": 0.94, "r²SCAN_gap_with_the_coupling_eV": 0.88, "valence_top_at": "zone-boundary point k = (0, 1, 0.5)", "conduction_bottom_at": "zone-boundary point k = (0.5, 0, 0.5)", "valence_spin_splitting_meV": 0, "valence_spin_splitting_coefficient_α_eV_Å": "under 0.05", "conduction_spin_splitting_meV": 0, "conduction_spin_splitting_coefficient_α_eV_Å": "under 0.05"}, "structure": {"cell": {"a": 7.945, "c": 9.149}, "sites": [["Cu", "9b", 0.1621, 0.8379, 0], ["V", "3a", 0, 0, 0.1691], ["Te", "3a", 0, 0, 0.448], ["S", "9b", 0.1829, 0.8171, 0.7537]], "relaxed_in": "r²SCAN", "starting_structure": "a calculated one, made by putting other elements into a structure from the Materials Project or the Crystallography Open Database and relaxing it with the learned potential PET-OMat"}, "ground_state": {"method": "r²SCAN", "program": "dft", "energy_above_hull_meV_per_atom": 0, "magnetic_order": "none"}, "notes_on_the_results": {"notes": ["Without the coupling, the valence edge at the zone-boundary point k = (0, 1, 0.5) has three levels within 225 meV. With it, the second pair of levels there lies 127 meV lower than the first, and the third 290 meV lower. The closest fit to one threefold level has a split-off energy of 149 meV, with the reverse of the coupling's sign in p orbitals. That doesn't count as a value, since the fit misses one of the levels by 16 meV.", "Without the coupling, the conduction edge isn't a threefold level that lies clear of the other bands, so it gets no split-off energy.", "Spins at the valence edge: the band's two branches lie within 1 meV of each other. Near the zone-boundary point k = (0, 1, 0.5) they have no splitting that is linear in k, or one with a coefficient under 0.05 eV Å.", "Spins at the conduction edge: the band's two branches lie within 1 meV of each other. Near the zone-boundary point k = (0.5, 0, 0.5) they have no splitting that is linear in k, or one with a coefficient under 0.05 eV Å."]}, "run_times": {"this_property": ["r²SCAN+SOC single point with band energies (8 atoms, 108 k-points, with a search for the band edges): 1.7 min on 16 vCPUs (Intel Xeon)."]}}